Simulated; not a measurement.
{"step": "a step that breaks As94–In97, As96–In99, Ga100–O112, In101–O235 and H263–H264 and forms In97–O112, In99–O137, Ga100–H263 and O235–H264, which the search gave in place of In–O + H₂ → In–H + H–O", "site": "one of the stack's own In–O bonds", "place": "0.5 Å into the amorphous Al₂O₃ from interface 1, the upper cation-terminated (001) face of In₀.₅Ga₀.₅As under Al₂O₃", "stack": "Al₂O₃ on cation-terminated In₀.₅Ga₀.₅As(001)", "model": "The clean cell has 262 atoms and is 11.8 × 11.7 Å in the plane. It repeats 19 Å of In₀.₅Ga₀.₅As and 13 Å of amorphous Al₂O₃, with no vacuum. The cell is a periodic stack of 19 Å of In₀.₅Ga₀.₅As(001), at its own r²SCAN lattice in the plane, and 13 Å of amorphous Al₂O₃, of about 3.2 g/cm³. The alloy is ordered, with In and Ga in alternate planes that are normal to the interface. The channel's two faces have 19 In–O, 14 Ga–O and 2 Ga–H bonds. The film has just enough oxygen to close every shell. The learned potentials NEP89 and PET-MAD melted the film and cooled it over about 140 ps, with restraints that kept the faces' chosen bonds, the layers and a small dipole, and kept it from crystallising. It was chosen from several such quenches for a clean gap and a weak field in the channel, in r²SCAN. r²SCAN made and undid 12 defects in it, to let it settle, and relaxed its atoms and its period. A real interface has many local structures, and this is only one model. The disorder of so small a cell leaves a built-in field of about 0.5 V/nm in the film, in HSE06, which shifts its levels with depth.", "method": "Plane-wave PAW DFT in our DFT code, with waves that fade out about a cutoff of 510 eV and end at 561, the one k-point (¼, ¼, ¼) and 0.01 eV of Gaussian smearing. A model of springs sketched routes for this step, with its possible partners and the sides from which they meet. A learned potential followed those, and proposed 2 routes. The meta-GGA r²SCAN took a single point at each one's top, and relaxed the ends of each, with all atoms free in a fixed lattice. It ran a climbing-image nudged elastic band of five inner images on 1 of them. The screened hybrid HSE06 then relaxed that route's ends and band again. The values in the double range-separated hybrid HISS are single points on HSE06's structures. The values in r²SCAN+rVV10 and the GGA RPBE are single points on r²SCAN's structures. The periodic images of each stage's fitted dipole are removed by this study's own model of layered dielectrics. Every functional's start, top and end were solved with a search for lower electronic states. This is one step at one site of one model, and another mechanism can be lower. The energies have no vibrations, tunnelling or temperature.", "known_errors": "Against 10 measured activation energies of H₂'s reaction with dangling bonds and of the H's loss, with zero-point terms, HSE06 was 0.35 eV off on average (16% of their size). That missed our marks, but beat predicting no change between like cases. The others' mean misses were: HISS 0.36 eV (17%), r²SCAN 0.39 eV (18%). At the Si and Ge of a channel, its barriers counted from H₂ in the gas were on average 0.33 eV too low (21%), and its energies to free an H atom 0.48 eV too high (18%). Some of the measured barriers count from H₂ dissolved in the oxide, which could move that first error by 0.1 eV (6%) either way. Those are all in Si, SiGe, SiC or SiO₂, and no other material's, passivant's or step's energy was checked. In 162 cases drawn at random, a wider search from another seed found a top over 0.1 eV lower in r²SCAN for 11, by up to 1.05 eV (65% of its barrier). In 124 cases, VASP's r²SCAN barrier on the same structures differed by 0.01 eV on average (0.9%).", "notes": ["The path was begun for the named step, so a more direct one between these ends can be much lower.", "In HSE06 and r²SCAN no part of the molecule ends on the bond's own In101.", "In r²SCAN another route's end, with the products placed otherwise, lies 0.10 eV under this one's, so the barrier from there is that much higher.", "The two paths differ in whether As94–In97 changes, so some of the functionals' spread may come from that.", "In HSE06, HISS, r²SCAN, r²SCAN+rVV10 and RPBE the end has spin or a change of bonds elsewhere in the stack. Its energy then depends on this thin cell, so no barrier or reaction energy uses it."], "conventions": "The reaction energy is the end's less the start's. Each is this route's own local minimum, with the reactants or the products side by side, and their lowest form can lie well under it. Atoms keep their numbers in the clean stack, but for added ones and the site's own H, which follow those, and z runs across the layers. Each near atom is given in one periodic image, so a bond may cross the cell's edge. An IAO charge is an atom's charge in our DFT code's intrinsic atomic orbitals.", "bonds_in_HSE06": {"broken": ["As94–In97", "As96–In99", "Ga100–O112", "In101–O235", "H263–H264"], "formed": ["In97–O112", "In99–O137", "Ga100–H263", "O235–H264"]}, "barrier_eV": {"HSE06": 0.57, "HISS": 0.67, "r²SCAN": 0.55, "r²SCAN+rVV10": 0.55, "RPBE": 0.5}, "eV over the neutral site alone and H₂ in the gas": {"start": {"HSE06": 0.56, "HISS": 0.53, "r²SCAN": 0.51, "r²SCAN+rVV10": 0.41, "RPBE": 0.85}, "top": {"HSE06": 1.13, "HISS": 1.2, "r²SCAN": 1.06, "r²SCAN+rVV10": 0.96, "RPBE": 1.35}}, "agreement_of_the_functionals": {"spread_of_the_barrier": "0.17 eV, or 30% of HSE06's barrier"}, "paths": {"HSE06": {"distance_along_it_angstrom": [0.0, 0.86, 1.11, 2.1, 2.96, 3.88, 5.08], "uncorrected_energy_eV": [0.0, 0.1, 0.11, 0.14, 0.57, 0.29, 0.18], "lengths_angstrom": {"As94–In97": [2.67, 2.67, 2.67, 2.67, 2.68, 2.69, 3.03], "As96–In99": [2.83, 2.82, 2.83, 2.84, 2.89, 3.41, 3.47], "In97–O112": [3.47, 3.48, 3.48, 3.4, 3.25, 3.12, 2.26], "In99–O137": [3.18, 3.19, 3.19, 3.15, 3.01, 2.3, 2.26], "Ga100–O112": [1.95, 1.97, 1.96, 1.95, 1.99, 2.07, 2.84], "Ga100–H263": [2.35, 2.48, 2.48, 2.3, 1.89, 1.66, 1.6], "In101–O235": [2.43, 2.45, 2.49, 2.92, 3.03, 3.11, 3.15], "In101–H263": [2.57, 2.61, 2.62, 2.58, 2.75, 2.76, 3.12], "O235–H264": [2.58, 2.61, 2.44, 1.96, 1.26, 0.99, 0.99], "H263–H264": [0.76, 0.75, 0.75, 0.76, 0.98, 1.47, 1.42]}}, "r²SCAN": {"distance_along_it_angstrom": [0.0, 0.62, 1.3, 2.01, 2.59, 3.16, 3.82], "uncorrected_energy_eV": [0.0, 0.06, 0.19, 0.55, 0.38, 0.31, 0.19], "lengths_angstrom": {"As96–In99": [2.83, 2.83, 2.87, 2.91, 3.11, 3.39, 3.43], "In97–O112": [3.42, 3.39, 3.31, 3.16, 2.97, 2.57, 2.25], "In99–O137": [3.19, 3.18, 3.07, 2.96, 2.61, 2.31, 2.29], "Ga100–O112": [1.96, 1.96, 1.97, 2.02, 2.13, 2.43, 2.85], "Ga100–H263": [2.35, 2.29, 2.22, 1.85, 1.65, 1.63, 1.6], "In101–O235": [2.44, 2.62, 2.97, 3.03, 3.13, 3.12, 3.14], "In101–H263": [2.56, 2.57, 2.64, 2.79, 2.84, 2.92, 3.14], "O235–H264": [2.53, 2.14, 1.88, 1.25, 1.01, 1.0, 1.0], "H263–H264": [0.75, 0.75, 0.76, 0.98, 1.4, 1.39, 1.37]}}}, "hydrogen's_vibrations_in_r²SCAN": {"moving_atoms_with_all_others_held": ["H263", "H264"], "harmonic_modes_per_cm": {"start": [338, 441, 490, 630, 687, 4165], "top": ["611i", 601, 901, 1290, 1444, 1645], "end": [588, 683, 795, 1161, 1802, 2936], "H₂ in the gas": [4437]}, "zero_point_energy_to_add_eV": {"barrier": {"H": -0.054, "D": -0.038}, "top_over_H₂_in_the_gas": {"H": 0.09, "D": 0.06}, "reverse_barrier": {"H": -0.129, "D": -0.091}, "reaction_energy": {"H": 0.075, "D": 0.053}}}, "rates": {"about": "Estimates as (kT/h) exp(−barrier/kT), with any zero-point term above, and with no entropy or tunnelling. They are for atoms that already lie as at that end, so the supply of a reactant isn't in them. A barrier under 0.15 eV has none, nor has a path with no top between its ends, or an end that is held or that lies over a dip. The isotope ratio is from the harmonic partition functions of the modes above. An error of 0.1 eV is a factor of 18 at 125 °C, and of 6 at 400 °C.", "forward at 125 °C": {"log10_per_second": {"HSE06": 6.4, "HISS": 5.1, "r²SCAN": 6.6, "r²SCAN+rVV10": 6.6, "RPBE": 7.3}, "spread_in_decades": 2.2, "rate_over_that_with_D_for_every_moving_H": 2.6}, "forward at 400 °C": {"log10_per_second": {"HSE06": 9.3, "HISS": 8.5, "r²SCAN": 9.4, "r²SCAN+rVV10": 9.4, "RPBE": 9.8}, "spread_in_decades": 1.3, "rate_over_that_with_D_for_every_moving_H": 2.2}}, "electrons_in_HSE06": {"gap of In₀.₅Ga₀.₅As, eV": 0.52, "start": {"iao_charges": {"H263": 0.04, "H264": 0.03, "In101": 0.92, "O235": -0.9}}, "top": {"iao_charges": {"H263": -0.19, "H264": 0.24, "In101": 0.86, "O235": -0.85}}, "end": {"iao_charges": {"H263": -0.2, "H264": 0.37, "In101": 0.84, "O235": -0.78}}}, "ends_in_HSE06": {"start": [{"atom": "H263", "bonds_angstrom": {"H264": 0.756}}, {"atom": "H264", "bonds_angstrom": {"H263": 0.756}}, {"atom": "In101", "bonds_angstrom": {"O108": 2.159, "O113": 2.195, "O235": 2.433, "As90": 2.748, "As95": 2.795}}, {"atom": "O235", "bonds_angstrom": {"Al177": 1.766, "Al180": 1.823, "In101": 2.433}, "bond_angles_degrees": [92.7, 109.5, 157.5]}], "end": [{"atom": "H263", "bonds_angstrom": {"Ga100": 1.6}}, {"atom": "H264", "bonds_angstrom": {"O235": 0.99}}, {"atom": "In101", "bonds_angstrom": {"O108": 2.137, "O113": 2.205, "As90": 2.623, "As95": 2.748}, "bond_angles_degrees": [92.5, 93.2, 96.0, 108.1, 130.4, 142.3]}, {"atom": "O235", "bonds_angstrom": {"H264": 0.99, "Al177": 1.888, "Al180": 1.981}, "bond_angles_degrees": [93.4, 101.4, 163.9]}]}, "near_atoms_in_HSE06_angstrom": {"start": {"H264": [-0.31, 0.32, -1.28], "H263": [-0.77, 0.87, -1.48], "O235": [0.6, 0.36, 1.14], "Al180": [-1.09, 0.88, 1.58], "Ga100": [-2.29, -0.89, -1.15], "Al177": [2.08, -0.6, 1.21], "O112": [-2.33, 0.09, 0.54], "In101": [0.96, 2.31, -0.26], "O113": [-0.79, 2.55, 1.03], "O106": [2.21, -1.73, -0.17], "As95": [2.31, 0.88, -2.24], "As92": [-0.67, -2.37, -2.19], "O116": [3.61, 0.25, 0.57], "In87": [0.85, -0.77, -3.65], "O173": [2.07, -1.7, 2.64], "O211": [-1.94, 0.72, 3.24], "O105": [-3.65, -1.92, -0.38], "As90": [-0.63, 3.38, -2.23], "As91": [-3.56, 0.8, -2.34], "O108": [2.73, 3.37, 0.38], "O137": [-1.76, -3.88, 0.97], "O149": [2.23, 2.03, 3.37], "Al210": [-0.75, 4.09, 2.02], "O167": [1.15, 4.05, 2.34], "Ga82": [-2.08, 2.13, -3.78], "Al241": [2.9, 3.33, 2.21], "O110": [-0.81, 5.18, 0.4], "In97": [-4.73, 2.35, -0.54], "In99": [-4.69, -3.72, -0.25], "As96": [5.23, -2.45, -1.88], "As94": [5.22, 3.44, -2.07]}, "top, those over 0.1 Å from the start": {"H264": [0.0, 0.0, 0.0], "H263": [-0.42, 0.14, -0.88], "O235": [0.41, 0.03, 1.19], "Al180": [-1.15, 0.9, 1.66], "Ga100": [-2.1, -0.71, -1.06], "O112": [-2.46, 0.27, 0.63], "In101": [0.92, 2.51, -0.47], "O113": [-0.65, 2.5, 1.05], "O105": [-3.53, -1.84, -0.38], "As90": [-0.69, 3.46, -2.32], "In99": [-4.54, -3.66, -0.23]}, "end, those over 0.1 Å from the start": {"H264": [0.0, -0.29, 0.37], "H263": [-0.87, -0.01, -0.72], "O235": [0.33, -0.03, 1.26], "Al180": [-1.31, 1.01, 1.68], "Ga100": [-2.04, -0.88, -1.36], "O112": [-2.85, 0.7, 0.85], "In101": [0.94, 2.52, -0.48], "O113": [-0.63, 2.52, 1.07], "As92": [-0.64, -2.57, -2.38], "O211": [-1.87, 0.8, 3.4], "O105": [-3.37, -1.76, -0.32], "As90": [-0.69, 3.41, -2.34], "As91": [-3.53, 0.71, -2.42], "O137": [-1.91, -3.86, 1.0], "In97": [-4.28, 2.03, -0.28], "In99": [-3.87, -3.77, -0.12], "As94": [5.33, 3.22, -1.95]}}, "run_times": ["r²SCAN relaxation in our DFT code (262 atoms): 176 s on 16 vCPUs (AMD EPYC).", "r²SCAN single point with a search for lower states in our DFT code, 4 runs (262 to 264 atoms): 114 to 279 s each on 32 vCPUs (AMD EPYC, Intel Xeon).", "sketches of the reaction's routes from a model of springs: 4 s on 2 vCPUs (AMD EPYC).", "searches for saddles and their ends with a learned potential, and not DFT (264 atoms): 17 s on one shared H100.", "r²SCAN single point in our DFT code, 2 runs (264 atoms): 120 to 135 s each on 16 vCPUs (Intel Xeon, Intel Xeon 6975P-C).", "r²SCAN relaxation of a reaction's end in our DFT code, 4 runs (264 atoms): 188 to 323 s each on 16 vCPUs (AMD EPYC, Intel Xeon 6975P-C).", "r²SCAN elastic band in our DFT code (264 atoms): 738 s on 32 vCPUs (Intel Xeon).", "HSE06 relaxation in our DFT code (262 atoms): 330 s on 32 vCPUs (AMD EPYC).", "HSE06 single point with a search for lower states in our DFT code (262 atoms): 55 s on one H200.", "HSE06 relaxation of a reaction's end in our DFT code (264 atoms): 21 s on one H100.", "HSE06 relaxation of a reaction's end in our DFT code (264 atoms): 400 s on 32 vCPUs (AMD EPYC).", "HSE06 elastic band in our DFT code (264 atoms): 152 s on one H100.", "HSE06 single point with a search for lower states in our DFT code, 3 runs (264 atoms): 54 to 67 s each on one H100.", "HISS single point with a search for lower states in our DFT code, 4 runs (262 to 264 atoms): 69 to 74 s each on one H100.", "RPBE single point with a search for lower states in our DFT code, 4 runs (262 to 264 atoms): 92 to 432 s each on 32 vCPUs (AMD EPYC, Intel Xeon).", "r²SCAN+rVV10 single point with a search for lower states in our DFT code, 4 runs (262 to 264 atoms): 99 to 137 s each on 32 vCPUs (AMD EPYC).", "r²SCAN displacements of hydrogen in our DFT code, 3 runs (264 atoms): 497 to 2,028 s each on 16 vCPUs (AMD EPYC, Intel Xeon, Intel Xeon Platinum 8488C)."]}